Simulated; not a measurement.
{"formula": "K2Ca2PoO6", "space_group": "C2/m", "property": "relaxed structure and formation energy", "method": {"name": "r²SCAN", "program": "our DFT code", "known_error": "On oxides and halides in our tests, it missed measured formation enthalpies by 0.07 eV per atom and volumes by 1% on average."}, "notes": ["A learned potential took the relaxation's first steps, and DFT finished it. No distortion of lower symmetry was looked for, except any that an order of spins or orbitals brings, so the crystal may be unstable against one.", "The values with spin–orbit coupling rest on a further run, with no atom moved. All the others leave it out. In our tests on six compounds, our DFT code and VASP differed by 0.01 eV per atom on average in the coupling's effect on the formation energy.", "The hull is built from a list of measured and predicted phases of these elements, in the same method. Most of those were relaxed by a learned potential and then loosely by DFT, which in a few left the potential's cell as it was.", "Without spin–orbit coupling, which lowers free atoms of Tl, Pb, Bi and Po, the cohesive energy is too high.", "The density takes Po's mass number as 209.", "A label such as O1 counts that element's sites, in the structure's order.", "The formation energy is relative to bcc K, fcc Ca, simple cubic Po and O₂ molecules.", "Our list of phases has no other structure of this formula, so none was compared.", "Nearly all the compounds of Po from which the hull is built are copies of like elements' compounds, so a missing competing phase is likelier than usual.", "Polonium has no stable isotope, so this crystal is radioactive."], "caution": "Some of these results are doubtful; see the notes after them.", "structure": {"cell": {"a": 5.966, "b": 10.053, "c": 6.587, "beta": 108.15}, "sites": [["K", "4g", 0, 0.1742, 0], ["Ca", "4h", 0, 0.3365, 0.5], ["Po", "2c", 0, 0, 0.5], ["O", "4i", 0.2259, 0, 0.3183], ["O", "8j", 0.2065, 0.1507, 0.6797]], "relaxed_in": "r²SCAN", "before_relaxation": {"source": "a guess, made by putting other elements into another crystal's structure, with its cell estimated from like compounds, by learned potentials and a fit to DFT's volumes", "space_group": "C2/m", "cell": {"a": 5.959, "b": 10.029, "c": 6.588, "beta": 107.71}, "sites": [["K", "4g", 0, 0.1748, 0], ["Ca", "4h", 0, 0.3368, 0.5], ["Po", "2c", 0, 0, 0.5], ["O", "4i", 0.229, 0, 0.3182], ["O", "8j", 0.2057, 0.1518, 0.6778]]}}, "values": {"formation_energy_eV_per_atom": -2.028, "energy_above_hull_meV_per_atom": 0, "cohesive_energy_eV_per_atom": 4.31, "band_gap_eV": 2.13, "gap_is_direct": false, "least_direct_gap_eV": 2.38, "density_g_per_cm3": 4.1, "volume_Å3_per_atom": 17.06, "magnetic_order": "none", "formation_energy_with_spin_orbit_eV_per_atom": -1.963, "band_gap_with_spin_orbit_eV": 2.16, "least_direct_gap_with_spin_orbit_eV": 2.42, "dimensions_of_bonding": 3, "is_polar": false, "nearest_neighbours_Å": {"Po–O": 2.06, "Ca–O": 2.35, "K–O": 2.74}, "neighbours": {"K": "6 O (2 at 2.74, 2 at 2.76 and 2 at 2.88 Å)", "Ca": "6 O (2 at 2.35, 2 at 2.36 and 2 at 2.40 Å) [CaO₆ octahedron, angles 74 to 102°]", "Po": "6 O (2 at 2.06 and 4 at 2.07 Å) [PoO₆ octahedron, angles 86 to 94°]", "O1": "1 Po at 2.06 Å, 2 Ca at 2.36 Å and 2 K at 2.74 Å", "O2": "1 Po at 2.07 Å, 2 Ca at 2.35 and 2.40 Å and 2 K at 2.76 and 2.88 Å"}, "shortest_distances_of_other_pairs_Å": {"Ca–Ca": 3.29, "K–K": 3.35, "Ca–Po": 3.38, "K–Ca": 3.68, "K–Po": 3.73}, "lowest_mixture_of_other_formulas": [{"formula": "Ca3PoO6", "space_group": "R-3", "share_of_atoms": 0.455, "formation_energy_eV_per_atom": -2.398, "structure_is_by_analogy": true}, {"formula": "K4PoO5", "space_group": "P-1", "share_of_atoms": 0.455, "formation_energy_eV_per_atom": -1.419, "structure_is_by_analogy": true}, {"formula": "CaO", "space_group": "Fm-3m", "share_of_atoms": 0.091, "formation_energy_eV_per_atom": -3.219, "structure_is_from": "the Materials Project"}], "energy_above_that_mixture_meV_per_atom": 0}, "notes_on_the_results": {"notes": ["Through its 6 O, Ca shares edges with 3 Ca and 3 Po. Through its 6 O, Po shares edges with 6 Ca. That count leaves out K.", "The relaxed crystal is itself among the listed phases, one built by analogy with a form of K₂Ca₂TeO₆.", "No moments survive from a start with parallel spins.", "The band gap is indirect, from the zone-boundary point k = (0, 1, 0) to Γ. The least direct gap lies at Γ. Here k is in the reciprocal axes of the conventional cell.", "Spin–orbit coupling narrows the gap in r²SCAN little, if at all. In our tests on such compounds of Pb, Bi or Po, that gap was typically 20 to 30% narrower than HSE06's, which may itself be too wide."]}, "run_times": {"relaxation_and_ground_state": ["The learned potential PET-MAD, first guess at the structure, which DFT may not use (11 atoms): 20 s on 4 vCPUs (AMD EPYC).", "Our DFT code, r²SCAN single point, 3 runs (11 atoms): from 3 s (32 k-points) to 13 s (48 k-points, spin-polarised) on 4 vCPUs (AMD EPYC), summing to 27 s.", "Our DFT code, r²SCAN relaxation (11 atoms, 48 k-points, 7 steps): 30 s on 4 vCPUs (AMD EPYC).", "Our DFT code, r²SCAN single point with band energies (11 atoms, 48 k-points, bands at 118 k-points): 11 s on 16 vCPUs (Intel Xeon).", "Our DFT code, r²SCAN single point with band energies, 2 runs (11 atoms, 48 k-points): 6 s (bands at 17 k-points) and 7 s (bands at 20 k-points) on 4 vCPUs (AMD EPYC).", "Our DFT code, r²SCAN+SOC single point with band energies (11 atoms, 32 k-points, bands at 11 k-points): 12 s on 16 vCPUs (AMD EPYC).", "Together these used 12 vCPU-minutes."]}}